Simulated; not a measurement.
{"material": "amorphous SiO₂/largely crystalline HfO₂ with an oxide layer of 75% Ac and 25% Ga", "family": "dipole layers between amorphous silica and largely crystalline hafnia", "design": {"dopant": "Ac", "codopant": "Ga", "share": 25}, "added_cations_1e14_per_cm2": {"Ac": 5.44, "Ga": 1.81}, "method": "Learned potentials made this structure. NEP89 quenched the two films, and PET-MAD relaxed them, and then, with every mass set to 25 u, melted the middle of the stack at 5000 K, held it at 3200 K for 4.5 ps, cooled it to 1400 K in 9 ps and then to 100 K, and relaxed it. r²SCAN at 500 eV (PAW, Γ point, dipole correction) then relaxed it for up to 12 steps, towards 0.12 eV/Å. Atoms tagged 0 stayed where the potentials put them, and those tagged 2 moved as one body. The undoped stacks' and crystalline oxides' values were calculated beforehand in the DFT code, with the same PAW files. A threshold shift is the vacuum step of a blank, which is the same stack with a layer of HfO₂, less this stack's.", "check_against_measurements": "This method missed its check: for six elements, differences between mean shifts were 0.32 V off, where 0.25 was allowed and predicting no change gives 0.44. That supports a large change's direction, and not its size. The other quantities are unchecked. No measured shift was compared for Ac. No measured shift was compared for Ga.", "limits": "There is no silicon channel, gate metal or fixed charge, and the layer was put at the interface by hand. The potentials have no explicit long-range electrostatics. PET-MAD's energies favour large dipoles more than r²SCAN's do, so it probably exaggerates differences between layers. The slab's free faces can set its gap. The melt's height is fixed by an assumed volume for each oxide, which the added thickness mostly repeats.", "note": "This is one small glass. Its step scatters from glass to glass by 0.6 to 1.2 V, depending on the layer, so only the mean of many is a prediction. A state's shares are as the DFT code divides it among the atoms, and another division would give other shares.", "zero_of_the_shifts": "The blank only adds HfO₂ to HfO₂, which should shift nothing, yet its vacuum step lies 0.26 ± 0.05 V from that of the stack with no layer, for an unknown cause. So the zero of these shifts is unsure by about that much, and those from the blank were mostly more negative than the measured ones.", "threshold_shift_of_all_cells_V": {"mean": -0.491, "standard_error": 0.072, "cells": 126, "mean_from_the_stack_with_no_layer": -0.238}, "r2SCAN": {"vacuum_step_hafnia_less_silica_eV": -1.657, "slab_gap_eV": 3.634, "highest_filled_state_shares": {"O": 0.94, "Si": 0.03, "Hf": 0.0, "Ac": 0.02, "Ga": 0.0}, "lowest_empty_state_shares": {"O": 0.41, "Si": 0.0, "Hf": 0.58, "Ac": 0.01, "Ga": 0.0}, "threshold_shift_V": 0.681, "largest_force_left_eV_per_angstrom": 0.117, "dopants": {"Ac": {"effective_coordination_number": 5.8, "oxygen_bond_angstrom": 2.53, "share_of_its_oxygens_on_Si": 0.41, "share_of_its_oxygens_on_Hf": 0.56}, "Ga": {"effective_coordination_number": 3.92, "oxygen_bond_angstrom": 1.838, "share_of_its_oxygens_on_Si": 0.5, "share_of_its_oxygens_on_Hf": 0.38}}, "Si_O_Si_bridges": 42, "oxygens_on_one_Si": 12, "O_O_bonds": 0}, "structure_from_the_learned_potentials": {"cell_angstrom": [10.5, 10.5, 30.0], "elements": "O O O O O O Si O Si Si Si O O O O O Si Si Si O O O O O O Si Si Si O O O Si O O O O Si O O O O Si O O O O Si Si O O Si Si O O Si O O O O O Si Si Si Si O O O Si O O O Si O O Hf O O Hf O Hf O O O Hf O Hf O O O O Hf O Hf Hf Hf Hf O O O O O O Hf O O O Hf O Hf O O O O Hf O O Hf Hf O O O Hf O O Hf O Hf O O O Hf Hf O O O Hf Hf O O O O Hf O O Ac O Ac Ac Ac Ga O O O O O O O O O O O Ac Ac Ga", "tags": "10111001101101000101001001100010000101111001000010001111001111100101010121112212222122111221211121121122211112112222121221122112211122122111222111111111111111111111", "positions_angstrom": [[8.156, 2.656, 10.04], [5.072, 6.774, 6.681], [7.348, 6.587, 10.731], [1.035, 2.662, 18.775], [5.731, 9.557, 14.651], [7.881, 7.636, 6.344], [1.552, 8.604, 6.686], [7.882, 0.912, 15.018], [4.323, 5.644, 9.932], [4.148, 9.952, 6.519], [7.031, 10.42, 11.586], [4.83, 7.187, 10.106], [2.979, 3.093, 6.588], [2.467, 2.177, 12.672], [3.766, 5.393, 8.411], [9.77, 1.144, 8.775], [4.413, 2.364, 6.82], [5.186, 0.419, 13.952], [8.202, 1.289, 9.179], [5.543, 4.704, 10.494], [1.189, 4.68, 8.17], [5.832, 3.13, 6.512], [1.52, 10.368, 12.23], [2.469, 7.542, 7.551], [9.342, 5.638, 5.622], [1.936, 6.456, 11.38], [2.911, 0.725, 12.116], [9.357, 4.074, 6.069], [6.7, 7.83, 8.535], [0.802, 9.751, 7.55], [3.14, 5.462, 11.008], [0.252, 5.694, 9.031], [4.373, 0.968, 5.971], [9.897, 6.681, 8.03], [2.63, 5.498, 6.088], [10.145, 2.969, 11.78], [3.447, 0.871, 8.973], [8.44, 0.149, 12.356], [0.617, 9.672, 9.998], [7.96, 4.433, 11.869], [1.015, 6.627, 10.07], [7.42, 2.819, 6.791], [1.883, 1.278, 8.789], [6.132, 5.943, 12.936], [0.444, 3.66, 5.981], [4.423, 2.023, 8.408], [1.805, 4.212, 6.713], [0.62, 0.262, 8.789], [5.988, 0.734, 12.511], [3.784, 10.035, 8.111], [9.432, 7.019, 6.49], [6.34, 7.835, 6.958], [3.747, 10.436, 13.267], [9.742, 4.814, 9.944], [6.36, 7.733, 10.119], [0.068, 6.399, 14.835], [8.34, 2.939, 5.383], [7.462, 1.465, 7.725], [9.156, 9.308, 14.416], [3.578, 0.661, 10.61], [6.635, 5.328, 11.547], [9.063, 3.689, 10.879], [1.266, 5.482, 14.253], [3.541, 6.37, 7.136], [8.438, 3.956, 7.467], [7.33, 0.25, 10.016], [2.795, 9.296, 5.813], [8.896, 0.379, 13.924], [5.598, 9.187, 6.393], [2.686, 6.014, 14.899], [0.24, 7.899, 5.947], [1.013, 9.052, 11.425], [7.818, 3.04, 22.598], [3.685, 2.803, 18.783], [10.271, 8.356, 18.848], [4.261, 5.027, 17.041], [7.817, 10.041, 22.599], [3.979, 1.286, 23.096], [10.218, 8.735, 16.919], [1.314, 6.536, 24.191], [7.861, 1.288, 24.556], [10.346, 6.538, 22.797], [10.345, 3.037, 22.799], [7.756, 2.913, 20.473], [2.608, 4.786, 24.567], [1.314, 3.036, 24.191], [8.897, 6.848, 18.803], [2.316, 8.023, 11.625], [9.017, 1.254, 20.977], [7.861, 4.788, 24.554], [6.568, 3.035, 24.186], [3.717, 8.321, 20.916], [9.231, 4.787, 23.083], [2.286, 3.009, 20.387], [2.59, 6.279, 17.065], [7.635, 10.031, 20.477], [0.168, 1.286, 24.612], [3.761, 4.704, 20.791], [3.752, 1.241, 20.928], [5.422, 1.285, 24.617], [2.666, 8.302, 16.534], [1.156, 6.786, 18.546], [1.314, 10.035, 24.192], [0.167, 4.787, 24.613], [2.568, 6.539, 22.61], [6.5, 8.342, 20.553], [4.787, 4.737, 18.982], [8.598, 4.777, 20.806], [5.083, 1.33, 19.435], [10.344, 10.036, 22.8], [6.162, 6.096, 19.442], [10.358, 8.356, 12.251], [5.092, 10.036, 22.804], [6.568, 6.535, 24.185], [2.608, 1.289, 24.568], [5.421, 8.285, 24.616], [2.25, 6.574, 20.463], [9.231, 1.286, 23.084], [1.141, 10.119, 18.79], [2.566, 3.04, 22.608], [7.819, 6.54, 22.598], [7.791, 6.687, 20.468], [6.509, 8.879, 11.293], [2.609, 8.288, 24.565], [3.98, 8.286, 23.094], [8.996, 8.366, 20.927], [5.092, 8.267, 19.105], [5.421, 4.786, 24.616], [7.86, 8.287, 24.553], [8.98, 10.092, 18.922], [2.361, 9.96, 20.561], [10.31, 1.201, 19.356], [0.167, 8.285, 24.613], [5.092, 3.036, 22.804], [6.236, 10.226, 18.847], [6.568, 10.035, 24.186], [9.232, 8.286, 23.083], [5.561, 8.035, 17.254], [6.493, 1.268, 20.851], [6.151, 3.198, 19.237], [5.092, 6.535, 22.802], [3.979, 4.786, 23.095], [2.566, 10.042, 22.609], [1.161, 8.296, 20.586], [3.012, 2.815, 15.889], [8.901, 2.639, 18.864], [10.194, 4.708, 18.358], [8.731, 6.999, 13.324], [0.988, 9.216, 14.828], [2.491, 9.9, 17.454], [3.723, 10.037, 18.863], [10.381, 1.09, 14.017], [3.629, 6.644, 18.922], [1.534, 4.653, 16.939], [1.214, 1.222, 20.838], [1.193, 5.771, 12.63], [7.403, 7.306, 15.19], [1.222, 4.792, 20.394], [4.857, 1.638, 14.945], [2.114, 0.611, 16.196], [1.115, 3.846, 14.388], [7.645, 9.427, 16.437], [5.166, 7.239, 14.857], [0.706, 2.507, 13.123]]}, "structure_after_r2SCAN": {"cell_angstrom": [10.5, 10.5, 30.0], "elements": "O O O O O O Si O Si Si Si O O O O O Si Si Si O O O O O O Si Si Si O O O Si O O O O Si O O O O Si O O O O Si Si O O Si Si O O Si O O O O O Si Si Si Si O O O Si O O O Si O O Hf O O Hf O Hf O O O Hf O Hf O O O O Hf O Hf Hf Hf Hf O O O O O O Hf O O O Hf O Hf O O O O Hf O O Hf Hf O O O Hf O O Hf O Hf O O O Hf Hf O O O Hf Hf O O O O Hf O O Ac O Ac Ac Ac Ga O O O O O O O O O O O Ac Ac Ga", "tags": "10111001101101000101001001100010000101111001000010001111001111100101010121112212222122111221211121121122211112112222121221122112211122122111222111111111111111111111", "positions_angstrom": [[8.148, 2.655, 10.019], [5.072, 6.774, 6.681], [7.404, 6.45, 10.64], [1.13, 2.495, 18.584], [5.804, 9.404, 14.556], [7.881, 7.636, 6.344], [1.552, 8.604, 6.686], [7.919, 0.835, 14.916], [4.366, 5.586, 9.925], [4.148, 9.952, 6.519], [7.131, 10.333, 11.534], [4.894, 7.117, 10.134], [2.979, 3.093, 6.588], [2.556, 2.093, 12.728], [3.766, 5.393, 8.411], [9.77, 1.144, 8.775], [4.413, 2.364, 6.82], [5.276, 0.266, 13.872], [8.202, 1.289, 9.179], [5.581, 4.602, 10.409], [1.189, 4.68, 8.17], [5.832, 3.13, 6.512], [1.572, 10.345, 12.159], [2.469, 7.542, 7.551], [9.342, 5.638, 5.622], [1.979, 6.439, 11.323], [2.983, 0.661, 12.103], [9.357, 4.074, 6.069], [6.7, 7.83, 8.535], [0.802, 9.751, 7.55], [3.183, 5.422, 11.002], [0.252, 5.694, 9.031], [4.373, 0.968, 5.971], [9.897, 6.681, 8.03], [2.63, 5.498, 6.088], [10.255, 2.874, 11.636], [3.447, 0.871, 8.973], [8.537, 0.128, 12.264], [0.617, 9.652, 9.965], [8.031, 4.347, 11.863], [1.079, 6.628, 10.004], [7.42, 2.819, 6.791], [1.883, 1.278, 8.789], [6.136, 5.808, 12.831], [0.444, 3.66, 5.981], [4.423, 2.023, 8.408], [1.805, 4.212, 6.713], [0.62, 0.262, 8.789], [6.051, 0.608, 12.43], [3.784, 10.035, 8.111], [9.432, 7.019, 6.49], [6.34, 7.835, 6.958], [3.821, 10.304, 13.187], [9.76, 4.809, 9.94], [6.429, 7.641, 10.114], [0.165, 6.324, 14.79], [8.34, 2.939, 5.383], [7.462, 1.465, 7.725], [9.217, 9.236, 14.306], [3.621, 0.654, 10.589], [6.688, 5.201, 11.471], [9.121, 3.638, 10.845], [1.306, 5.399, 14.137], [3.541, 6.37, 7.136], [8.438, 3.956, 7.467], [7.362, 0.195, 9.966], [2.795, 9.296, 5.813], [8.963, 0.305, 13.853], [5.598, 9.187, 6.393], [2.76, 5.888, 14.724], [0.24, 7.899, 5.947], [1.062, 9.025, 11.366], [7.922, 2.854, 22.39], [3.794, 2.652, 18.601], [10.381, 8.173, 18.652], [4.393, 4.906, 16.836], [7.921, 9.855, 22.39], [4.083, 1.1, 22.887], [10.317, 8.605, 16.768], [1.418, 6.349, 23.982], [7.966, 1.102, 24.347], [10.45, 6.351, 22.588], [10.449, 2.851, 22.59], [7.873, 2.736, 20.255], [2.713, 4.6, 24.358], [1.418, 2.849, 23.982], [8.982, 6.682, 18.592], [2.379, 8.003, 11.561], [9.139, 1.085, 20.78], [7.965, 4.602, 24.345], [6.673, 2.849, 23.977], [3.822, 8.142, 20.737], [9.335, 4.6, 22.874], [2.38, 2.842, 20.168], [2.688, 6.132, 16.888], [7.742, 9.857, 20.273], [0.272, 1.1, 24.403], [3.861, 4.533, 20.606], [3.873, 1.06, 20.735], [5.526, 1.099, 24.408], [2.785, 8.151, 16.394], [1.245, 6.61, 18.365], [1.419, 9.849, 23.983], [0.271, 4.601, 24.404], [2.672, 6.353, 22.401], [6.624, 8.161, 20.364], [4.885, 4.569, 18.774], [8.72, 4.592, 20.6], [5.2, 1.176, 19.25], [10.448, 9.85, 22.591], [6.248, 5.915, 19.282], [10.433, 8.307, 12.194], [5.196, 9.85, 22.595], [6.672, 6.349, 23.976], [2.713, 1.103, 24.359], [5.525, 8.099, 24.408], [2.331, 6.377, 20.264], [9.336, 1.1, 22.875], [1.259, 9.944, 18.603], [2.67, 2.854, 22.399], [7.923, 6.354, 22.39], [7.9, 6.502, 20.252], [6.68, 8.767, 11.272], [2.713, 8.102, 24.356], [4.085, 8.1, 22.885], [9.107, 8.177, 20.74], [5.187, 8.077, 18.949], [5.525, 4.6, 24.408], [7.965, 8.101, 24.344], [9.09, 9.916, 18.751], [2.468, 9.779, 20.354], [10.431, 1.021, 19.154], [0.271, 8.099, 24.404], [5.196, 2.85, 22.595], [6.338, 10.054, 18.682], [6.672, 9.849, 23.977], [9.336, 8.1, 22.874], [5.67, 7.842, 17.131], [6.61, 1.099, 20.659], [6.256, 3.043, 19.07], [5.197, 6.349, 22.593], [4.083, 4.599, 22.886], [2.67, 9.856, 22.4], [1.272, 8.124, 20.404], [3.112, 2.694, 15.667], [8.988, 2.432, 18.647], [10.246, 4.529, 18.077], [8.802, 6.873, 13.231], [1.075, 9.064, 14.66], [2.627, 9.767, 17.262], [3.836, 9.855, 18.689], [10.437, 1.025, 13.947], [3.718, 6.455, 18.75], [1.672, 4.49, 16.782], [1.323, 1.044, 20.646], [1.175, 5.739, 12.526], [7.516, 7.153, 15.095], [1.319, 4.612, 20.193], [4.977, 1.515, 14.823], [2.221, 0.468, 16.022], [1.111, 3.78, 14.251], [7.722, 9.277, 16.323], [5.252, 7.029, 14.778], [0.747, 2.411, 13.04]]}, "run_times": ["melt and quench of 2 cells with the learned potential PET-MAD, 64 runs (164 atoms): 3,773 to 7,438 s each on 4 vCPUs (AMD EPYC).", "r²SCAN relaxation, 128 runs (164 atoms): 340 to 8,489 s each on 16 vCPUs (AMD EPYC, Intel Xeon).", "HSE06 single point, 4 runs (164 atoms): 819 to 1,460 s each on 16 vCPUs (AMD EPYC)."]}